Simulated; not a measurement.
{"formula": "Ti4OTe9I4", "space_group": "C2/c", "property": "band gap", "method": {"name": "HSE06, without phonons or spin–orbit coupling, but for the values that name the coupling", "program": "dft", "known_error": "We have no test on such crystals, and in our tests on other compounds of early transition metals HSE06 was usually wider than the measured gap, mostly an edge of absorption, by 0.4 to 1.0 eV."}, "notes": ["HSE06's band edges were sought on its k-mesh, at points where the ground state's bands lie at or near their edges, and where its own levels pointed to a narrower gap. So a place that symmetry doesn't fix is usually taken from those bands, and is only rough.", "The change that spin–orbit coupling makes to the gap is from HSE06 made self-consistent with it.", "Coordinates of k are in the reciprocal axes of the conventional cell."], "caution": "The crystal's structure or ground state is in some doubt; see the notes after the results.", "structure": {"cell": {"a": 22.392, "b": 6.259, "c": 19.381, "beta": 123.93}, "sites": [["Ti", "8f", 0.0666, 0.0649, 0.3644], ["Ti", "8f", 0.0758, 0.3386, 0.2338], ["O", "4e", 0, 0.2025, 0.25], ["Te", "4e", 0, 0.7011, 0.25], ["Te", "8f", 0.0318, 0.3787, 0.4377], ["Te", "8f", 0.0519, 0.0211, 0.1215], ["Te", "8f", 0.168, 0.3845, 0.4069], ["Te", "8f", 0.1752, 0.0235, 0.3334], ["I", "8f", 0.149, 0.1653, 0.0086], ["I", "8f", 0.1691, 0.43, 0.7145]], "relaxed_in": "r²SCAN+rVV10", "starting_structure": "a calculated one from the Materials Project"}, "values": {"band_gap_eV": 1.21, "gap_type": "indirect", "valence_top_at": "near k = (0.02, 0.52, −0.12)", "conduction_bottom_at": "Γ", "least_direct_gap_eV": 1.33, "least_direct_gap_at": "near k = (0, 0.44, 0)", "band_gap_with_spin_orbit_eV": 1.05, "least_direct_gap_with_spin_orbit_eV": 1.18}, "ground_state": {"method": "r²SCAN+rVV10", "program": "dft", "energy_above_hull_meV_per_atom": 0, "band_gap_eV": 0.59, "band_gap_with_spin_orbit_eV": 0.48, "magnetic_order": "none"}, "notes_on_the_results": {"notes": ["The coupling changes the ground state's gap by at most a third, and on average narrows its direct gaps by under a third of the least one, so the bands are taken not to be inverted by it.", "The remaining notes are on the crystal's structure and ground state.", "The ground state's band edges weren't searched for again with spin–orbit coupling, so its gap with that may be too wide."]}, "run_times": {"this_property": ["HSE06 single point with band energies, 2 runs (36 atoms): 55 s (10 k-points, bands at 2 k-points) and 75 s (5 k-points, bands at 7 k-points) on 32 vCPUs (Intel Xeon).", "HSE06+SOC single point with band energies (36 atoms, 10 k-points, bands at 2 k-points): 21 min on 32 vCPUs (Intel Xeon).", "Together these used 12 vCPU-hours."]}}